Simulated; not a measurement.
{"formula": "Cs2AgHgCl6", "space_group": "I4/mmm", "property": "electric field gradients and quadrupole couplings", "method": {"name": "r²SCAN+rVV10", "program": "dft", "known_error": "These runs use the DFT code's usual PAW data, as the ground state did."}, "notes": ["The gradients are for atoms at rest. Vzz is the tensor's principal value of largest size. A coupling is the size of eQVzz/h, for the isotope's tabulated quadrupole moment Q (Stone, IAEA, INDC(NDS)-0833, 2021). A site's number counts its element's sites in the structure's order.", "Spin–orbit coupling is left out, which can move the gradients at and beside Hg. In our tests it moved some heavy elements' by next to nothing, and Bi's in Bi₂Se₃ by over half.", "We haven't compared a gradient at Hg with measurement, so the known error doesn't cover it.", "The gradients are those of the magnetic state, whose order, uneven filling of the orbitals or slight distortion can give a site a gradient or an asymmetry that the structure's symmetry forbids. Where it makes a site's atoms differ, the largest is given. An NQR line leaves out the hyperfine field of that order, which would split it.", "The remaining notes are on the crystal's structure and ground state.", "r²SCAN+rVV10 can choose the wrong magnetic order, or give one to a crystal that really has none."], "caution": "The crystal's structure or ground state is in some doubt; see the notes after the results.", "values": {"sites": {"Cs": {"Vzz_1e21_V_per_m2": -0.62, "asymmetry": 0.0, "isotope": "133Cs", "quadrupole_coupling_size_MHz": 0.052, "highest_NQR_line_MHz": 0.011}, "Ag": {"Vzz_1e21_V_per_m2": -1.16, "asymmetry": 0.01}, "Hg": {"Vzz_1e21_V_per_m2": -33.2, "asymmetry": 0.01, "Vzz_axis": "along c (towards a neighbouring Cl)", "isotope": "201Hg", "quadrupole_coupling_size_MHz": 311, "highest_NQR_line_MHz": 155}, "Cl1": {"Vzz_1e21_V_per_m2": 20.8, "asymmetry": 0.0, "isotope": "35Cl", "quadrupole_coupling_size_MHz": 41.1, "highest_NQR_line_MHz": 20.5}, "Cl2": {"Vzz_1e21_V_per_m2": 17.9, "asymmetry": 0.04, "isotope": "35Cl", "quadrupole_coupling_size_MHz": 35.4, "highest_NQR_line_MHz": 17.7}}}, "structure": {"cell": {"a": 7.427, "c": 10.515}, "sites": [["Cs", "4d", 0, 0.5, 0.25], ["Ag", "2a", 0, 0, 0], ["Hg", "2b", 0, 0, 0.5], ["Cl", "4e", 0, 0, 0.2709], ["Cl", "8h", 0.2344, 0.2344, 0]], "relaxed_in": "r²SCAN+rVV10", "starting_structure": "a calculated one, made by putting other elements into a structure from the Materials Project or the Crystallography Open Database and relaxing it with the learned potential PET-OMat"}, "ground_state": {"method": "r²SCAN+rVV10", "program": "dft", "energy_above_hull_meV_per_atom": 9, "magnetic_order": "antiferromagnetic"}, "notes_on_the_results": {"notes": ["The remaining notes are on the crystal's structure and ground state.", "In r²SCAN+rVV10, a gap as narrow as this crystal's is often half the real one, or less."]}, "run_times": {"this_property": ["r²SCAN+rVV10 single point with electric field gradients (20 atoms, 256 k-points, spin-polarised): 41 s on 16 vCPUs (Intel Xeon)."]}}